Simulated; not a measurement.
{"formula": "Ta4Rh5Sb5", "space_group": "I-4", "property": "phonon spectrum", "method": {"name": "harmonic phonons by finite displacements in r²SCAN", "program": "The DFT code for the forces and phonopy 4.13 for the interpolation, with our own scripts for the force constants and sums", "known_error": "In our tests of r²SCAN on insulators without moments, the highest optical frequency at Γ, without any longitudinal shift, was typically 1.3% from the measured one (91 crystals) and the entropy at 298 K 1.2% (62), with nine in ten within about 6 and 4%, but one soft polar mode was 30% too low."}, "notes": ["The force constants are from frozen waves at 4 distinct wavevectors, on a superlattice that is at least 12 Å across.", "The LO–TO splitting is from Born charges and ε∞ found by perturbation theory with r²SCAN.", "The optical frequencies at Γ are without the shift of the longitudinal modes.", "The sums over the modes are given whether or not the crystal survives to each temperature, and leave out anharmonicity and thermal expansion.", "An instability between the calculated wavevectors could be missed, as could a weak one to a uniform strain.", "The Debye temperature is that of a Debye spectrum with the same mean frequency, and can lie far from the usual one, which rests on the sound waves.", "The dispersion's lines are in the reciprocal axes of the conventional cell, and run from Γ up to the wave that doubles the primitive cell. A point with * is interpolated, which is least sure for the lowest branches, and can make a real mode imaginary. At ζ = 0 the longitudinal modes have their shift for that direction.", "Wavevectors q are in the reciprocal axes of the conventional cell. After ≡ comes the shortest equivalent one.", "The values leave out spin–orbit coupling."], "caution": "The crystal's structure or ground state is in some doubt; see the notes after the results.", "values": {"has_imaginary_modes": false, "highest_frequency_cm-1": 263, "optical_frequencies_at_gamma_cm-1": [95, 108, 110, 110, 110, 112, 117, 118, 118, 125, 128, 128, 141, 145, 149, 149, 155, 156, 156, 156, 174, 181, 184, 184, 191, 203, 209, 209, 216, 218, 218, 220, 230, 230, 231, 237, 239, 239, 240], "highest_longitudinal_frequency_at_gamma_cm-1": 263, "frequencies_at_zone_boundary_cm-1": {"q = (1/2, 1/2, 0)": [51, 58, 64, 68, 99, 107, 109, 112, 114, 116, 117, 120, 123, 126, 131, 133, 141, 142, 143, 151, 156, 159, 159, 166, 181, 187, 193, 198, 201, 212, 213, 214, 217, 218, 228, 229, 230, 232, 234, 241, 251, 258], "q = (1/2, 0, 1/2)": [65, 74, 79, 80, 87, 93, 99, 110, 111, 115, 120, 125, 130, 132, 140, 142, 143, 145, 151, 154, 159, 161, 164, 170, 174, 178, 180, 202, 205, 208, 210, 213, 214, 220, 224, 227, 230, 235, 236, 237, 244, 252], "q = (0, 0, 1) ≡ (1, 0, 0)": [68, 80, 80, 80, 88, 91, 91, 96, 114, 114, 116, 121, 127, 135, 135, 138, 148, 148, 148, 152, 158, 158, 158, 165, 165, 166, 193, 199, 210, 210, 216, 216, 217, 219, 229, 231, 232, 232, 240, 244, 244, 259]}, "dispersion_cm-1": {"(ζ, 0, 0)": {"ζ = 0": [0, 0, 0, 95, 108, 110, 110, 110, 112, 117, 118, 118, 125, 128, 128, 141, 145, 149, 149, 155, 156, 156, 156, 174, 181, 184, 185, 191, 203, 209, 212, 216, 218, 220, 225, 230, 231, 231, 237, 239, 240, 263], "ζ = 1/2*": [41, 44, 76, 86, 90, 94, 100, 110, 112, 117, 121, 122, 125, 127, 135, 139, 142, 146, 147, 150, 155, 158, 161, 167, 171, 186, 193, 197, 201, 210, 211, 215, 217, 225, 226, 229, 231, 235, 237, 237, 247, 261], "ζ = 1": [68, 80, 80, 80, 88, 91, 91, 96, 114, 114, 116, 121, 127, 135, 135, 138, 148, 148, 148, 152, 158, 158, 158, 165, 165, 166, 193, 199, 210, 210, 216, 216, 217, 219, 229, 231, 232, 232, 240, 244, 244, 259]}, "(ζ, ζ, 0)": {"ζ = 0": [0, 0, 0, 95, 108, 110, 110, 110, 112, 117, 118, 118, 125, 128, 128, 141, 145, 149, 149, 155, 156, 156, 156, 174, 181, 184, 185, 191, 203, 209, 212, 216, 218, 220, 225, 230, 231, 231, 237, 239, 240, 263], "ζ = 1/4*": [28, 32, 56, 84, 91, 104, 109, 110, 113, 118, 121, 122, 128, 130, 134, 137, 141, 142, 145, 151, 154, 159, 164, 165, 180, 188, 190, 195, 201, 209, 213, 215, 217, 222, 226, 229, 231, 232, 235, 241, 245, 261], "ζ = 1/2": [51, 58, 64, 68, 99, 107, 109, 112, 114, 116, 117, 120, 123, 126, 131, 133, 141, 142, 143, 151, 156, 159, 159, 166, 181, 187, 193, 198, 201, 212, 213, 214, 217, 218, 228, 229, 230, 232, 234, 241, 251, 258]}, "(0, 0, ζ)": {"ζ = 0": [0, 0, 0, 95, 108, 110, 110, 110, 112, 117, 118, 118, 125, 128, 128, 141, 145, 149, 149, 155, 156, 156, 156, 174, 181, 184, 184, 191, 207, 209, 209, 218, 218, 220, 221, 230, 230, 231, 239, 239, 240, 263], "ζ = 1/2*": [67, 67, 79, 89, 95, 95, 100, 104, 111, 111, 116, 124, 126, 138, 139, 139, 141, 148, 148, 156, 162, 167, 167, 169, 175, 175, 176, 203, 205, 208, 208, 211, 217, 217, 226, 226, 231, 235, 237, 237, 238, 257], "ζ = 1": [68, 80, 80, 80, 88, 91, 91, 96, 114, 114, 116, 121, 127, 135, 135, 138, 148, 148, 148, 152, 158, 158, 158, 165, 165, 166, 193, 199, 210, 210, 216, 216, 217, 219, 229, 231, 232, 232, 240, 244, 244, 259]}}, "density_of_states": {"bin_width_cm-1": 20, "percent_of_modes": [0, 1, 2, 4, 7, 12, 11, 13, 10, 4, 15, 15, 5, 0]}, "mean_frequency_cm-1": 162, "mean_frequency_by_element_cm-1": {"Ta": 141, "Rh": 189, "Sb": 153}, "debye_temperature_of_the_mean_frequency_K": 311, "widest_gap_cm-1": 0, "zero_point_energy_meV_per_atom": 30.2, "vibrational_free_energy_meV_per_atom": {"50 K": 30, "100 K": 26, "200 K": 8, "298 K": -22, "600 K": -156, "1000 K": -394}, "vibrational_entropy_J_per_K_mol_atoms": {"50 K": 2.9, "100 K": 10.8, "200 K": 24.4, "298 K": 33.5, "600 K": 50.4, "1000 K": 63.1}, "isochoric_heat_capacity_J_per_K_mol_atoms": {"50 K": 6.8, "100 K": 16.1, "200 K": 22.1, "298 K": 23.6, "600 K": 24.6, "1000 K": 24.8}, "isochoric_specific_heat_at_298_K_J_per_g_K": 0.179, "mean_on_site_force_constant_N_per_m": {"Ta": 233, "Rh": 234, "Sb": 188}, "rms_displacement_along_one_axis_at_298_K_Å": {"Ta": 0.06, "Rh": 0.063, "Sb": 0.067}, "rms_displacement_along_one_axis_at_0_K_Å": {"Ta": 0.028, "Rh": 0.032, "Sb": 0.032}, "rms_displacement_by_axis_at_298_K_Å": {"Ta": {"c": 0.059, "perpendicular to c": 0.06}, "Rh": {"c": 0.063, "perpendicular to c": 0.063}, "Sb": {"c": 0.067, "perpendicular to c": 0.067}}}, "structure": {"cell": {"a": 9.673, "c": 6.176}, "sites": [["Ta", "8g", 0.0981, 0.1995, 0.2538], ["Rh", "2a", 0, 0, 0], ["Rh", "8g", 0.1082, 0.7142, 0.4778], ["Sb", "2c", 0, 0.5, 0.25], ["Sb", "8g", 0.0898, 0.2154, 0.7573]], "relaxed_in": "r²SCAN", "starting_structure": "a calculated one from the Open Quantum Materials Database"}, "ground_state": {"method": "r²SCAN", "program": "dft", "energy_above_hull_meV_per_atom": 0, "magnetic_order": "none"}, "notes_on_the_results": {"notes": ["The zone's boundary is listed only where a wave doubles the cell. The softest mode there has 41% of its kinetic energy on Ta, 32% on Sb and 27% on Rh, and moves the atoms mostly perpendicular to c. Rh moves furthest.", "The spectrum has no gap wider than 6 cm⁻¹.", "The remaining notes are on the crystal's structure and ground state.", "Without spin–orbit coupling, a narrow gap in r²SCAN of a compound of Sb, Te, Hg or Tl can be too wide as well as too narrow."]}, "run_times": {"this_property": ["r²SCAN single point, 97 runs: from 15 s (14 atoms, 128 k-points) to 80 s (28 atoms, 64 k-points) on 16 vCPUs, summing to 70 min.", "r²SCAN DFPT permittivity and Born charges with their ground state (14 atoms, 48 k-points, further k-points of its own for the field's response): 27 s on 16 vCPUs (AMD EPYC).", "phonopy, phonon spectrum and thermal properties from given force constants (14 atoms): 5 s on 4 vCPUs (AMD EPYC).", "phonopy, phonon density of states from given force constants (14 atoms): 3 s on 4 vCPUs (AMD EPYC).", "phonopy, phonon dispersion from given force constants (14 atoms): 2 s on 4 vCPUs (AMD EPYC).", "Together these used 19 vCPU-hours."]}}